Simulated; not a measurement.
{"step": "Al(C2H5)2* + RuF5* → Al(C2H5)2F* + RuF4*", "face": "RuAl(110)", "about": "Part of a network of reactions for the thermal atomic layer deposition of RuAl on itself. The slab was cut from the crystal at rev-vdW-DF2's lattice (a = 2.993 Å), and is 6.3 Å thick, with its lowest 50% of atoms held and Al and Ru outermost. In rev-vdW-DF2 its surface energy is 42% above that of the lowest face that was tried, (100), at chemical potentials midway between those of the film's equilibria with its two neighbouring solids. In rev-vdW-DF2's tests of this slab with Cl, CO and an adatom, a finer k-mesh than the energies' moved an energy of adsorption by up to 0.007 eV (0.4%), a wider cell (where the site was the same) by 0.01 eV (0.6%), and more held layers by 0.05 eV (2.7%), where the percentages are of those energies' mean size. The clean slab has no moment in rev-vdW-DF2, but r²SCAN+rVV10 has a magnetic state that is 1 meV an atom lower, which isn't used.", "method": "Plane-wave PAW DFT in our DFT code. rev-vdW-DF2 made the structures and vibrations, from starts that learned potentials proposed, and r²SCAN+rVV10, optB88-vdW and RPBE are single points on those structures. optB88-vdW is close kin to rev-vdW-DF2, so their agreement shows little, and RPBE has no dispersion, so it binds large fragments too weakly. A star marks what is adsorbed. Each fragment is alone in its cell on a clean face, where a film that grows is crowded and rough. Energies are electronic, with no zero-point energy unless they say so. The slab is Al56Ru56, with its lowest 56 atoms held, in a cell of 1.77 nm² by 25 Å, with a dipole correction. Its k-mesh is 2×2 shifted for structures and 3×3 shifted for energies, which are extrapolated from a Gaussian smearing of 0.2 eV. Each energy had a search for lower electronic states. rev-vdW-DF2's also tested for a magnet, and the other methods have spin only where it found one. Wavenumbers are with the slab held still, so by the reduced mass the stretch of a bond to one of its atoms is too low, by up to about half where that atom is much the lighter. Reactants and products are each at their lowest found, and apart, from runs that aren't among those timed here. For a metal complex that any cycle doses, a whole silane, H2, O2, O3 and N2O, that is only among the forms in which it lands from the gas. Atoms count as bonded within 1.22 times the sum of their covalent radii plus 0.1 Å, and hollows of different stacking aren't told apart.", "search": "The learned potential PET-MAD began 18 scans and 40 guesses with the bonds half made, and refined the lowest, which it also tried at 24 other places. Another learned potential climbed from 32 copies of the lowest tops. DFT tried 1 of the lowest paths, and a lower one may exist. Moves between sites and conformers are taken to be faster than the step. One calculator jumped between all these structures, which is the likely cause of any warning on its trajectory's energy.", "known_errors": ["Against 15 barriers of small molecules on Ru, Rh, Ir and NiAl, derived from measurements (three are those of functionals that match molecular beams, one of them RPBE), the mean absolute error was 0.41 eV (46% of the mean size) in rev-vdW-DF2, 0.50 (55%) in r²SCAN+rVV10, 0.35 (39%) in optB88-vdW and 0.16 (18%) in RPBE. On average rev-vdW-DF2 put the 7 from the gas 0.56 eV (77%) too low, the 5 splittings on the surface 0.29 eV (31%) too low and the 3 recombinations 0.28 eV (22%) too high. In rev-vdW-DF2, 29 differences between them of over 0.2 eV (0.87 on average) were 58% off, and 86% had the right sign. So rev-vdW-DF2 missed our pass mark (0.2 eV and 25%, with differences under 50% off and 85% right in sign). RPBE met it. Trends between faces are barely tested. No measured case had a halogen, a precursor or a large ligand, or was on Mo or a silicide.", "In all 26 whole reactions that were checked against tabulated enthalpies (of metal halides, carbonyls and RuO₄), all four methods put the way from the gaseous precursor to the film too far uphill, by a mean 1.6 to 1.9 eV a molecule (47% to 57% of the mean size). Their spread doesn't show this error, and how it's shared among the steps is unknown.", "A random 162 steps were searched again on PET-MAD alone, about three times as hard and from another seed. In rev-vdW-DF2 its top was over 0.1 eV lower (about 14% of a typical barrier) in 24, and that much higher in 11. Only 10 of the lower ones were converged saddles that lead to the products, and those were at most 0.5 eV lower.", "As a test of the program alone, VASP made r²SCAN+rVV10 single points on the same structures for 1099 steps of smaller fragments without spin. Its barriers differed from our DFT code's by a mean 0.004 eV (0.6% of their mean size), and by at most 0.03."], "outcome": "In DFT a rough band between a minimum of the reactants and one of the products showed no saddle above both, so the top is the highest minimum on it.", "top_above_the_reactants_eV": {"rev-vdW-DF2": -0.33, "r²SCAN+rVV10": -0.37, "optB88-vdW": -0.3, "RPBE": -0.13, "range": "0.24 eV, 85% of their mean size (0.07 eV without RPBE)"}, "reaction_energy_eV": {"rev-vdW-DF2": -1.6, "r²SCAN+rVV10": -1.57, "optB88-vdW": -1.65, "RPBE": -1.37, "range": "0.28 eV, 18% of their mean size (0.08 eV without RPBE)", "signs": "agree"}, "rates": {"about": "By transition-state theory, at kT/h over the highest in free energy of the top and the two sides, with no tunnelling, diffusion or count of equivalent paths. Where two fragments meet, a constant is per site, and is to be multiplied by both coverages. The adsorbate's atoms vibrate harmonically on a rigid slab, with imaginary modes and those under 50 cm⁻¹ raised to that, which understates the entropy of what is loosely bound.", "°C": [200, 300, 400], "forward": "In every method its free energy only falls, so it's at the theory's ceiling of kT/h, about 1e13 per s.", "backward": {"rev-vdW-DF2_zero_point_change_to_the_top_eV": -0.01, "rev-vdW-DF2_prefactor_over_the_top_at_300_°C_per_s": "3.9e+13", "log10_rate_constant_per_s": {"rev-vdW-DF2": [-3.3, -0.2, 2.0], "r²SCAN+rVV10": [-3.0, 0.0, 2.2], "optB88-vdW": [-3.8, -0.6, 1.6], "RPBE": [-0.8, 1.9, 3.8], "range": [3.0, 2.5, 2.2], "range_without_RPBE": [0.8, 0.6, 0.6]}}}, "in_rev-vdW-DF2": {"apart": {"Al(C2H5)2*": "Al to 2 Al and 2 Ru; C to 1 Ru", "RuF5*": "Ru to 2 Al and 1 Ru; F to 1 Al (×4)", "Al(C2H5)2F*": "Al to 2 Al and 2 Ru; C to 1 Ru; H to 1 Ru; F to 1 Al", "RuF4*": "Ru to 4 Al and 1 Ru; F to 1 Al (×4)"}, "along_the_path": {"before": {"eV_against_the_top_on_the_structures_mesh": 0.0, "parting_Ru16–F18_Å": 2.2, "forming_Al1–F18_Å": 2.66, "bonded": "Al to 2 Al and 2 Ru; C to 1 Ru; H to 1 Ru; Ru to 1 Al and 1 Ru; F to 1 Al (×4)"}, "top": {"eV_against_the_top_on_the_structures_mesh": 0.0, "parting_Ru16–F18_Å": 2.2, "forming_Al1–F18_Å": 2.66, "bonded": "Al to 2 Al and 2 Ru; C to 1 Ru; H to 1 Ru; Ru to 1 Al and 1 Ru; F to 1 Al (×4)"}, "after": {"eV_against_the_top_on_the_structures_mesh": -1.26, "parting_Ru16–F18_Å": 3.58, "forming_Al1–F18_Å": 1.83, "bonded": "Al to 2 Al and 2 Ru; C to 1 Ru; H to 1 Ru; Ru to 2 Al and 2 Ru; F to 1 Al (×3); F to 1 Al and 1 Ru"}}, "at_the_top": {"bonds_to_the_slab_Å": {"Al1–Ru(s)": [2.48, 2.48], "Al1–Al(s)": [2.79, 2.9], "C2–Ru(s)": [2.25], "H8–Ru(s)": [1.91], "Ru16–Ru(s)": [2.29], "Ru16–Al(s)": [3.07], "F17–Al(s)": [1.83], "F18–Al(s)": [1.86], "F19–Al(s)": [1.85], "F21–Al(s)": [1.87]}, "own_bonds_Å": {"Al1–C2": 2.38, "C2–C5": 1.53, "C5–H8": 1.15, "Al1–C9": 1.97, "C9–C12": 1.54, "Ru16–F17": 2.11, "Ru16–F18": 2.2, "Ru16–F19": 2.07, "Ru16–F20": 1.95, "Ru16–F21": 2.09}, "bader_charge_e": -1.53, "bader_charges_e": {"Al1": 1.89, "C2": -0.33, "C5": -0.01, "C9": -0.66, "C12": 0.03, "Ru16": 1.33, "F17": -0.8, "F18": -0.83, "F19": -0.78, "F20": -0.59, "F21": -0.79}, "work_function_eV": {"clean": 4.91, "with_it": 5.2}, "d_band_centre_of_the_bonded_atoms_when_clean_eV": -0.83, "largest_move_of_a_slab_atom_Å": 0.43, "wavenumbers_cm-1": "26 41 66 77 83 84 98 109 112 121 143 153 168 174 193 201 202 220 227 249 259 295 330 336 346 351 371 379 394 402 446 534 595 597 621 866 901 934 959 973 975 1157 1167 1207 1239 1291 1366 1375 1392 1402 1440 1454 1514 2375 2863 2913 2919 2926 2933 2966 2979 2986 3008", "structure_Å": "Al1 0.00 0.00 1.97; C2 -1.89 -1.40 2.34; H3 -2.23 -0.47 2.82; H4 -1.06 -1.80 2.96; C5 -3.01 -2.43 2.53; H6 -3.50 -2.33 3.51; H7 -2.66 -3.47 2.46; H8 -3.95 -2.26 1.87; C9 0.62 0.14 3.83; H10 -0.25 0.35 4.48; H11 1.27 1.03 3.88; C12 1.39 -1.10 4.31; H13 1.77 -0.96 5.34; H14 2.26 -1.32 3.68; H15 0.76 -2.00 4.32; Ru16 -3.93 2.48 1.97; F17 -3.66 4.57 2.10; F18 -1.79 1.96 1.86; F19 -5.94 2.96 2.07; F20 -3.49 2.34 3.86; F21 -4.22 0.41 1.87; Al(s) -1.27 1.64 0.10; Al(s) 1.12 -1.77 -0.04; Ru(s) 1.19 0.84 -0.03; Ru(s) -1.36 -1.05 0.18; Ru(s) -3.75 -2.69 0.02; Al(s) -6.36 3.36 0.32; Ru(s) -3.77 2.67 -0.30; Al(s) -3.80 5.25 0.41; Al(s) -3.83 -0.10 0.12"}}, "notes": ["Whatever has over nine atoms other than H is in a wider cell than the rest. Each energy is taken against its own cell's clean slab.", "Past the top further bonds part, to give Al(C2H5)2F* + RuF3* + F*, so the path doesn't end at the equation's products, and any backward rate follows only from detailed balance.", "In rev-vdW-DF2, r²SCAN+rVV10, optB88-vdW, RPBE the top lies below the reactants or the products, so the barrier is only the rise to the higher of those."], "notes_on_the_results": {"doubts": ["RuF4* has a moment, but r²SCAN+rVV10 would make the whole slab a magnet. So that method ran without spin, and its energy includes rev-vdW-DF2's change with spin, of -0.00 eV.", "The minimum just before the top, with the reactants side by side, lies 0.33 eV below them apart, so the barrier from there is that much higher."]}, "run_times": ["a search for a fragment's poses with the learned potential PET-MAD (127 atoms): 1,503 s on 16 vCPUs (Intel Xeon).", "a search for a step's saddles with the learned potential PET-MAD (133 atoms): 1,159 s on 16 vCPUs (Intel Xeon).", "rev-vdW-DF2 search for a saddle and its ends in our DFT code, with the learned potential PET-MAD choosing the steps, 2 runs (133 atoms): 571 to 5,765 s each on 16 vCPUs (AMD EPYC, Intel Xeon).", "rev-vdW-DF2 relaxation of a slab in our DFT code (112 atoms): 59 s on 16 vCPUs (Intel Xeon).", "rev-vdW-DF2 single point on a slab in our DFT code, with a search for lower electronic states, 3 runs (112 to 133 atoms): 43 to 1,091 s each on 16 vCPUs (AMD EPYC, Intel Xeon).", "r²SCAN+rVV10 single point on a slab in our DFT code, with a search for lower electronic states, 2 runs (112 to 133 atoms): 177 to 403 s each on 16 vCPUs (AMD EPYC).", "optB88-vdW single point on a slab in our DFT code, with a search for lower electronic states, 2 runs (112 to 133 atoms): 113 to 302 s each on 16 vCPUs (AMD EPYC, Intel Xeon).", "RPBE single point on a slab in our DFT code, with a search for lower electronic states, 2 runs (112 to 133 atoms): 69 to 261 s each on 16 vCPUs (AMD EPYC, Intel Xeon).", "searches for saddles and their ends with a learned potential, and not DFT (133 atoms): 31 s on one shared H100.", "rev-vdW-DF2 force constants of an adsorbate by finite differences in our DFT code, 4 runs (133 atoms): 967 to 1,435 s each on 16 vCPUs (AMD EPYC, Intel Xeon)."]}